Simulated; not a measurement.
{"formula": "CsUO2(NO3)3", "space_group": "R-3c", "property": "refractive index and optical absorption", "method": {"name": "r²SCAN by independent particles, moved to HSE06's gap, without excitons, local fields, phonons or spin–orbit coupling", "program": "dft", "known_error": "In our tests on 54 crystals with direct gaps over 1.2 eV, it missed the refractive index measured below the gap by 3% on average, while Abbe numbers were about a quarter too high, and absorption near the edge was often only half the measured."}, "notes": ["The nitrate ion also absorbs light near 4.1 eV, by an excitation within the ion, which a band gap leaves out (in water at 303 nm: Holliman et al., 2017, Sci. Rep. 7, 11105).", "The onsets share the error of HSE06's gap.", "Coordinates of k are in the reciprocal axes of the conventional cell.", "The remaining notes are on the crystal's structure and ground state.", "Where empty 5f levels set the gap, that in r²SCAN can be far narrower than a hybrid functional's, and we haven't tested it against measurement.", "With spin–orbit coupling a gap in r²SCAN is usually too narrow, so it needn't be nearer the real one than the gap without."], "caution": "Some of these results are doubtful; see the notes after them.", "structure": {"cell": {"a": 9.688, "c": 19.514}, "sites": [["Cs", "6b", 0, 0, 0], ["U", "6a", 0, 0, 0.25], ["N", "18e", 0.3012, 0, 0.25], ["O", "12c", 0, 0, 0.1595], ["O", "18e", 0.4262, 0, 0.25], ["O", "36f", 0.0384, 0.4999, 0.9123]], "relaxed_in": "r²SCAN", "starting_structure": "a calculated one from the Materials Project"}, "values": {"refractive_index_at_long_wavelengths": 1.63, "electronic_permittivity": 2.65, "refractive_index_at_589_nm": 1.65, "refractive_index_at_589_nm_by_polarisation": {"across c": 1.7, "along c": 1.54}, "birefringence_at_long_wavelengths": 0.144, "birefringence_at_589_nm": 0.161, "abbe_number": 38, "onset_of_direct_absorption_at_1_per_μm_eV": 4.95, "onset_above_band_gap_eV": 0.0, "onset_of_direct_absorption_at_10_per_μm_eV": 5.5, "direct_absorption_at_589_nm_per_μm": 0, "efficiency_of_an_ideal_solar_cell_0.5_μm_thick_by_direct_absorption_percent": 0.0}, "ground_state": {"method": "r²SCAN", "program": "dft", "energy_above_hull_meV_per_atom": 0, "magnetic_order": "none"}, "notes_on_the_results": {"notes": ["Every transition is moved up by 1.87 eV, which makes the least direct gap 4.95 eV, as in HSE06. That is also its band gap.", "The transition across r²SCAN's least direct gap, at the zone-boundary point k = (0.5, 0, 0.5), is weak: its Kane energy 2|p|²/m is 0.01 eV, as a mean over polarisations (0.02 across c and 0.00 along c). Several states lie at each end, and the Kane energy is summed over those at one end. The first transition at that point whose mean Kane energy is 1 eV or more lies 2.38 eV higher.", "The polarisations' onsets lie close together: their spread, from where one reaches 1 per μm to where all do, is 0.05 eV.", "Up to 12 eV, the mean ε₂, smoothed, has 6 peaks, of which the lowest in energy and the most prominent are 2.5 at 5.6 eV, 5.1 at 7.7 eV, 3.2 at 9.7 eV and 1.8 at 10.6 eV.", "Local fields, which are strong in a molecule or a molecular ion, would lower the index most along its bonds, and can halve the birefringence. With an empty 5f shell, the real absorption can begin far under HSE06's gap. UO₃'s begins about 1 eV under it (Wei et al., Chem. Sci. 16, 6744, 2025), and uranyl salts absorb from 2.5 eV (Skrodzki et al., Sci. Rep. 8, 11629, 2018), though our HSE06 gives UO₂F₂ a gap of 5.0 eV. If p, d or f levels of uranium form a band edge, spin–orbit coupling mixes them, which can brighten a weak or forbidden transition, though not one that parity forbids. r²SCAN misplaces the f levels of uranium, so the transitions from or to them are unreliable.", "Spin–orbit coupling, which is left out, narrows the least direct gap by 0.29 eV, and may move the onsets by as much.", "A uranyl group also absorbs light from about 2.5 eV (Skrodzki et al., 2018, Sci. Rep. 8, 11629), by an excitation within the group, which a band gap leaves out."]}, "run_times": {"this_property": ["HSE06 single point with band energies (32 atoms, 16 k-points, bands at 4 k-points): 2.6 min on 16 vCPUs (AMD EPYC).", "r²SCAN single point with independent-particle optics, 2 runs (32 atoms, 50 k-points): 40 s (1 k-point for the optics, 78 empty bands) and 16 min (131 empty bands) on 4 vCPUs (AMD EPYC).", "Together these used 1.8 vCPU-hours."]}}